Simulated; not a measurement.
{"formula": "La6AsTe3S2", "space_group": "C2/m", "property": "plasma frequency and Fermi velocity", "method": {"name": "r²SCAN+rVV10", "program": "The DFT code and BoltzTraP2 26.3.1", "known_error": "In our tests on 28 metals, its plasma frequencies missed the measured ones by 13% in the median and were mostly too high, most of all in the magnets Fe and FeSn, at 1.7 and 2.6 times the measured."}, "notes": ["BoltzTraP2 interpolated the bands from 165 irreducible k-points. The sums over the Fermi surface are at 300 K, without spin–orbit coupling. The plasma frequency is Drude's, unscreened. All electrons are taken to have one mean free path λ, which isn't calculated. Correlations that make electrons heavier are left out."], "structure": {"cell": {"a": 7.523, "b": 13.029, "c": 7.777, "beta": 108.81}, "sites": [["La", "4i", 0.266, 0, 0.7861], ["La", "8j", 0.2405, 0.1683, 0.2155], ["As", "2a", 0, 0, 0], ["Te", "2d", 0, 0.5, 0.5], ["Te", "4h", 0, 0.1651, 0.5], ["S", "4g", 0, 0.3329, 0]], "relaxed_in": "r²SCAN+rVV10", "starting_structure": "a calculated one from the Alexandria database"}, "values": {"plasma_frequency_eV": 2.57, "rms_fermi_velocity_1e5_m_per_s": 4.3, "resistivity_times_mean_free_path_1e-16_ohm_m2": 34.0, "lowest_plasma_frequency_eV": 1.82, "highest_plasma_frequency_eV": 2.9, "resistivity_times_mean_free_path_along_best_axis_1e-16_ohm_m2": 27.8, "resistivity_times_mean_free_path_along_worst_axis_1e-16_ohm_m2": 57.5}, "ground_state": {"method": "r²SCAN+rVV10", "program": "dft", "energy_above_hull_meV_per_atom": 6, "magnetic_order": "none"}, "notes_on_the_results": {"notes": ["The plasma frequency is 2.90 eV along b, 2.83 at 3° from a and 1.82 at 3° from the normal to the ab plane, with a root mean square of 2.57. On their own k-mesh, these sums have 0.41 states per eV and atom at the Fermi level.", "The resistivity times λ is 27.8 × 10⁻¹⁶ Ω m² along b, 28.8 at 2° from a and 57.5 at 2° from the normal to the ab plane, with a harmonic mean of 34.0."]}, "run_times": {"this_property": ["r²SCAN+rVV10 single point with band energies, 3 runs (12 atoms, 135 k-points): from 19 s (bands at 68 k-points) to 34 s (bands at 320 k-points) on 16 vCPUs (AMD EPYC), summing to 78 s.", "BoltzTraP2, band interpolation and Boltzmann transport, 2 runs (12 atoms, 6 bands): 3 s (68 irreducible k-points) and 3 s (165 irreducible k-points) on 4 vCPUs (Intel Xeon).", "Together these used 21 vCPU-minutes."]}}